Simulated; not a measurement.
{"property": "hyperfine couplings of a paramagnetic defect, as ESR and ENDOR would see them", "host": "rutile GeO₂", "formula": "GeO2", "defect": "As on a site of Ge", "symbol": "As_Ge", "charge": 0, "spin_S": "1/2", "method": "Every coupling is calculated by DFT, and not measured, in the plane-wave PAW program VASP 6.6.1 (a patched build), with the tensors as in Szász, Hornos, Marsman and Gali (Phys. Rev. B 88, 075202). Each is under its method's name: the screened hybrid HSE06; DD-PBE0, an unscreened hybrid with a share of 1/ε∞ = 0.249 of exact exchange (with ε∞ from r²SCAN in our DFT code); the meta-GGA r²SCAN; or the GGA PBEsol. With less exact exchange a trapped carrier tends to spread further. The cell has 144 sites, on r²SCAN's lattice from our DFT code, with one mean-value k-point, a cutoff of 400 eV and the PAW files As_GW, Ge_d_GW and O. The starting structure and the spin came from an earlier search over sites, shapes and spins, in r²SCAN and HSE06 in our DFT code. HSE06 relaxed it at that spin, aiming at forces under 0.05 eV/Å. Each method was then made self-consistent at that one structure and spin, from HSE06's orbitals. To show the one k-point's error, which is probably smaller in the hybrids, PBEsol was also run on a 2×2×2 Monkhorst–Pack mesh. The contact term includes VASP's perturbative term for the core's polarisation at O, which VASP finds with a GGA's potential in every method. It leaves out the frozen core's polarisation at As and Ge. The calculation is scalar-relativistic, with no spin–orbit coupling, and so has no g shift and no orbital term. It has no vibrations either. Nuclear spins, moments and abundances are from EasySpin's table, after Stone (IAEA INDC(NDS)-0658 and 0650).", "lab_check": "For nuclei other than transition-metal guests' own, the method passed its check against 73 measured couplings of 45 centres: HSE06's median error in a coupling's size was 7%, with 65 within 30%. DD-PBE0's was 7%, r²SCAN's 10% and PBEsol's 19%. HSE06's median error in 16 measured quadrupole couplings' sizes was 8%, and 58 of 71 centres had the point group of their source's model. Signs weren't checked, and many of the measured values were read from abstracts or from others' tables. Another 8 measured centres have no finished calculation.", "known_error": "In tests in HSE06 on a few centres, the largest coupling of the atom with the most spin changed by up to 7% in a cell twice as large (5 centres, in SiC, AlN, Si₃N₄ and HfO₂), by up to 3% with a higher cutoff and finer grids (9 centres), and by under 1% when relaxed further (10). In the first two of those tests, weaker couplings changed by up to 11% and 6%. All of those were at the Γ point. For five more centres in smaller cells of InGaZnO₄, In₂O₃ and ZnO, three of them at a mean-value point, the higher cutoff and finer grids changed none by over 4%. In narrower gaps the spin reaches further, and the errors are larger: for Se⁺ in Si, in PBEsol, 512 sites on a mesh changed the nearest Si's coupling by about 20%, and a weaker one by over a factor of two. Each PAW file was tested on a few small radicals or free ions, against all-electron X2C in PySCF in the same functional, with the coupling's operator by our own code. Each isotope below has VASP's error in a for the worst test with s-like spin, and for the worst with pure p or d spin, whose a comes from polarisation alone, where there was such a test. Those errors are percentages of the all-electron HSE06 value, and a positive one lies on the side away from zero. With p or d spin, much of r²SCAN's and PBEsol's difference from HSE06 in a is this error in the core's treatment, so b and the atoms' spins compare the functionals more fairly. The field gradients weren't tested in that way. Quadrupole couplings of B, Zn, Ga, Ge and In may be somewhat off. Searching 61 defects again, with three times the random moves, found a lower state at 7 of their 183 stable charges (4%).", "definitions": "Couplings are for H = S·A·I, with the state's whole spin S, and include the sign of the isotope's magnetic moment. The isotropic part a is the contact term. The axial part b is half of the dipolar principal value of largest size, so an axial tensor has a + 2b along its axis and a − b across it. At g = 2, 28.0 MHz splits a line by 1 mT. Vzz is the electric field gradient's principal value of largest size, and η is |Vxx − Vyy|/|Vzz|. In the methods other than HSE06, b and Vzz are from the principal values whose axes lie nearest to HSE06's. An atom's spin is the net spin, in electrons, of all the space that is nearer to it than to any other atom, so a vacancy's is shared among its neighbours. The parts by angular momentum are those within its PAW sphere, which misses much of a diffuse orbital and can take in some of a neighbour's. Places are in Å from the defect's middle. They and the axes are in the Cartesian frame of the primitive cell below. A small v is a vacancy.", "notes": ["In the search this charge was never the lowest, at any Fermi level in the gap, so it would be seen only out of equilibrium, as after light or irradiation."], "structure_in_HSE06": {"in_words": "One As lies on a 6-fold site of Ge, with 6 O at 1.93 to 1.96 Å.", "atoms_as_element_x_y_z_spin": ["As 0.00 0.00 0.00 0.29", "O -0.87 -0.87 1.49 0.10", "O -0.87 -0.87 -1.49 0.10", "O 0.87 0.87 1.49 0.10", "O 0.87 0.87 -1.49 0.10", "O -1.38 1.38 0.00 0.07", "O 1.39 -1.39 0.00 0.07"]}, "spin_on_all_atoms_by_element": {"HSE06": {"As": 0.28, "Ge": 0.08, "O": 0.64}, "DD-PBE0": {"As": 0.28, "Ge": 0.08, "O": 0.64}, "r²SCAN": {"As": 0.27, "Ge": 0.11, "O": 0.62}, "PBEsol": {"As": 0.23, "Ge": 0.14, "O": 0.63}, "PBEsol on the mesh": {"As": 0.23, "Ge": 0.13, "O": 0.63}}, "isotopes": {"⁷⁵As": {"I": "3/2", "γ/2π_MHz/T": 7.315, "Q_barn": 0.314, "natural_abundance_percent": 100.0, "tests_on_radicals": {"with s-like spin": {"all_electron_a_in_HSE06_MHz": 1127, "VASP's_error_percent": {"HSE06": 2, "r²SCAN": -3, "PBEsol": 3}}, "with pure p spin": {"all_electron_a_in_HSE06_MHz": -25.0, "VASP's_error_percent": {"HSE06": 43, "r²SCAN": 218, "PBEsol": -30}}, "VASP's_error_in_b_in_HSE06_percent": 1}}, "¹⁷O": {"I": "5/2", "γ/2π_MHz/T": -5.774, "Q_barn": -0.0256, "natural_abundance_percent": 0.038, "tests_on_radicals": {"with s-like spin": {"all_electron_a_in_HSE06_MHz": -275, "VASP's_error_percent": {"HSE06": 3, "r²SCAN": 15, "PBEsol": 6}}, "with pure p spin": {"all_electron_a_in_HSE06_MHz": -58.8, "VASP's_error_percent": {"HSE06": 5, "r²SCAN": 69, "PBEsol": 19}}, "VASP's_error_in_b_in_HSE06_percent": 2}}, "⁷³Ge": {"I": "9/2", "γ/2π_MHz/T": -1.49, "Q_barn": -0.19, "natural_abundance_percent": 7.73, "tests_on_radicals": {"with s-like spin": {"all_electron_a_in_HSE06_MHz": -209, "VASP's_error_percent": {"HSE06": -3, "r²SCAN": -4, "PBEsol": 0}}, "with pure p spin": {"all_electron_a_in_HSE06_MHz": -60.2, "VASP's_error_percent": {"HSE06": -12, "r²SCAN": -18, "PBEsol": 1}}, "VASP's_error_in_b_in_HSE06_percent": -1}}}, "about_the_shells": "No symmetry was imposed on the runs. The approximate point group has those of the crystal's operations that keep the nearby atoms within 0.07 Å (0.2 Å in a flexible network, if its bonds match), and the main spins and their couplings within 15%, in HSE06 or on a mesh if one was run. Spins and tensors are averaged over it, since the supercell and its k-point often have less symmetry than the defect. Where they split like nuclei by more than that, the group found is too low. A shell is the nuclei of one element that lie about as far from the defect's middle and whose principal values match within about 5% of the largest, by symmetry or by chance. Its values are their mean, and its place, neighbours and axis are those of one of them. Only the defect's own atoms, those with the most spin and the most strongly coupled are given, and none that lies nearly as close to the defect's image in the next cell. The values are for one frozen structure, whose spin can be gathered on fewer atoms than ESR finds. A real centre that hops or tunnels between like distortions shows their average, and one on another of the host's sites may differ.", "approximate_point_group": "D2h", "shells": [{"nucleus": "⁷⁵As", "count": 1, "role": "the defect's own and the one with the most spin in HSE06", "place_Å": "0.00 0.00 0.00", "neighbours": "6 O at 1.93 to 1.96 Å", "spin_on_each_atom": {"HSE06": 0.285, "DD-PBE0": 0.284, "r²SCAN": 0.265, "PBEsol": 0.23, "PBEsol on the mesh": 0.233}, "spin_in_its_sphere_in_HSE06": {"s": 0.323, "p": -0.01, "d": -0.003}, "isotropic_a_MHz": {"HSE06": 8240, "DD-PBE0": 8259, "r²SCAN": 7325, "PBEsol": 6190, "PBEsol on the mesh": 6265}, "axial_b_MHz": {"HSE06": -3.47, "DD-PBE0": -3.48, "r²SCAN": -3.49, "PBEsol": -1.64, "PBEsol on the mesh": -1.7}, "principal_values_in_HSE06_MHz": [8247, 8240, 8233], "quadrupole_coupling_eQVzz/h_MHz": {"HSE06": -27.3, "DD-PBE0": -27.4, "r²SCAN": -23.2, "PBEsol": -23.2, "PBEsol on the mesh": -24.0}, "η_in_HSE06": 0.93}, {"nucleus": "¹⁷O", "count": 4, "place_Å": "-0.87 -0.87 -1.49", "from_the_nearest_atom_with_the_most_spin_Å": 1.93, "neighbours": "2 Ge at 1.87 to 1.91 Å and 1 As at 1.93 Å", "spin_on_each_atom": {"HSE06": 0.097, "DD-PBE0": 0.098, "r²SCAN": 0.088, "PBEsol": 0.08, "PBEsol on the mesh": 0.082}, "spin_in_its_sphere_in_HSE06": {"s": 0.012, "p": 0.076}, "isotropic_a_MHz": {"HSE06": -109, "DD-PBE0": -109, "r²SCAN": -108, "PBEsol": -91.8, "PBEsol on the mesh": -91.1}, "core's_part_of_a_in_HSE06_MHz": 11.4, "axial_b_MHz": {"HSE06": -15.8, "DD-PBE0": -15.9, "r²SCAN": -14.3, "PBEsol": -12.0, "PBEsol on the mesh": -12.5}, "principal_values_in_HSE06_MHz": [-140, -93.1, -92.8], "axis_of_b_in_HSE06": "0.38 0.38 0.84", "quadrupole_coupling_eQVzz/h_MHz": {"HSE06": 8.26, "DD-PBE0": 8.24, "r²SCAN": 8.21, "PBEsol": 8.15, "PBEsol on the mesh": 8.14}, "η_in_HSE06": 0.08}, {"nucleus": "¹⁷O", "count": 2, "place_Å": "-1.38 1.38 0.00", "from_the_nearest_atom_with_the_most_spin_Å": 1.95, "neighbours": "2 Ge at 1.87 Å and 1 As at 1.95 Å", "spin_on_each_atom": {"HSE06": 0.072, "DD-PBE0": 0.072, "r²SCAN": 0.066, "PBEsol": 0.06, "PBEsol on the mesh": 0.059}, "spin_in_its_sphere_in_HSE06": {"s": 0.013, "p": 0.052}, "isotropic_a_MHz": {"HSE06": -115, "DD-PBE0": -116, "r²SCAN": -112, "PBEsol": -96.4, "PBEsol on the mesh": -98.5}, "core's_part_of_a_in_HSE06_MHz": 7.02, "axial_b_MHz": {"HSE06": -11.1, "DD-PBE0": -11.1, "r²SCAN": -10.1, "PBEsol": -8.62, "PBEsol on the mesh": -8.28}, "principal_values_in_HSE06_MHz": [-138, -105, -104], "axis_of_b_in_HSE06": "0.71 -0.71 0.00", "quadrupole_coupling_eQVzz/h_MHz": {"HSE06": 8.19, "DD-PBE0": 8.17, "r²SCAN": 8.11, "PBEsol": 8.05, "PBEsol on the mesh": 8.05}, "η_in_HSE06": 0.17}, {"nucleus": "¹⁷O", "count": 2, "place_Å": "3.08 -3.08 0.00", "from_the_nearest_atom_with_the_most_spin_Å": 4.35, "neighbours": "3 Ge at 1.88 to 1.89 Å", "spin_on_each_atom": {"HSE06": 0.011, "DD-PBE0": 0.011, "r²SCAN": 0.012, "PBEsol": 0.013, "PBEsol on the mesh": 0.011}, "spin_in_its_sphere_in_HSE06": {"s": 0.002, "p": 0.008}, "isotropic_a_MHz": {"HSE06": -18.5, "DD-PBE0": -18.5, "r²SCAN": -20.6, "PBEsol": -20.8, "PBEsol on the mesh": -22.9}, "core's_part_of_a_in_HSE06_MHz": 0.99, "axial_b_MHz": {"HSE06": -1.73, "DD-PBE0": -1.73, "r²SCAN": -1.9, "PBEsol": -1.98, "PBEsol on the mesh": -1.56}, "principal_values_in_HSE06_MHz": [-22.0, -16.9, -16.8], "axis_of_b_in_HSE06": "0.71 -0.71 0.00", "quadrupole_coupling_eQVzz/h_MHz": {"HSE06": 7.97, "DD-PBE0": 7.96, "r²SCAN": 7.8, "PBEsol": 7.78, "PBEsol on the mesh": 7.79}, "η_in_HSE06": 0.05}, {"nucleus": "⁷³Ge", "count": 2, "place_Å": "0.00 0.00 2.90", "from_the_nearest_atom_with_the_most_spin_Å": 2.9, "neighbours": "6 O at 1.87 to 1.92 Å", "spin_on_each_atom": {"HSE06": 0.006, "DD-PBE0": 0.006, "r²SCAN": 0.007, "PBEsol": 0.009, "PBEsol on the mesh": 0.009}, "spin_in_its_sphere_in_HSE06": {"s": 0.005, "p": -0.002, "d": 0.002}, "isotropic_a_MHz": {"HSE06": -18.7, "DD-PBE0": -18.7, "r²SCAN": -25.8, "PBEsol": -29.9, "PBEsol on the mesh": -29.5}, "axial_b_MHz": {"HSE06": 0.03, "DD-PBE0": 0.03, "r²SCAN": 0.03, "PBEsol": 0.04, "PBEsol on the mesh": 0.05}, "principal_values_in_HSE06_MHz": [-18.8, -18.8, -18.7], "quadrupole_coupling_eQVzz/h_MHz": {"HSE06": 17.7, "DD-PBE0": 17.7, "r²SCAN": 16.3, "PBEsol": 15.8, "PBEsol on the mesh": 16.0}, "η_in_HSE06": 1.0}, {"nucleus": "⁷³Ge", "count": 4, "place_Å": "-2.22 2.22 1.44", "from_the_nearest_atom_with_the_most_spin_Å": 3.45, "neighbours": "6 O at 1.86 to 1.91 Å", "spin_on_each_atom": {"HSE06": 0.005, "DD-PBE0": 0.005, "r²SCAN": 0.006, "PBEsol": 0.007, "PBEsol on the mesh": 0.007}, "spin_in_its_sphere_in_HSE06": {"s": 0.005, "p": 0.001, "d": 0.001}, "isotropic_a_MHz": {"HSE06": -16.7, "DD-PBE0": -16.5, "r²SCAN": -22.3, "PBEsol": -25.4, "PBEsol on the mesh": -25.5}, "axial_b_MHz": {"HSE06": -0.26, "DD-PBE0": -0.26, "r²SCAN": -0.23, "PBEsol": -0.2, "PBEsol on the mesh": -0.21}, "principal_values_in_HSE06_MHz": [-17.2, -16.4, -16.4], "axis_of_b_in_HSE06": "-0.39 0.39 0.83", "quadrupole_coupling_eQVzz/h_MHz": {"HSE06": 19.0, "DD-PBE0": 19.1, "r²SCAN": 17.4, "PBEsol": 16.8, "PBEsol on the mesh": 16.7}, "η_in_HSE06": 0.64}, {"nucleus": "⁷³Ge", "count": 4, "place_Å": "2.22 2.21 1.44", "from_the_nearest_atom_with_the_most_spin_Å": 3.45, "neighbours": "6 O at 1.88 to 1.91 Å", "spin_on_each_atom": {"HSE06": 0.005, "DD-PBE0": 0.005, "r²SCAN": 0.006, "PBEsol": 0.007, "PBEsol on the mesh": 0.007}, "spin_in_its_sphere_in_HSE06": {"s": 0.004, "p": 0.001, "d": 0.001}, "isotropic_a_MHz": {"HSE06": -14.2, "DD-PBE0": -14.1, "r²SCAN": -20.6, "PBEsol": -24.4, "PBEsol on the mesh": -20.9}, "axial_b_MHz": {"HSE06": -0.27, "DD-PBE0": -0.27, "r²SCAN": -0.23, "PBEsol": -0.21, "PBEsol on the mesh": -0.24}, "principal_values_in_HSE06_MHz": [-14.8, -14.0, -13.9], "axis_of_b_in_HSE06": "0.69 0.69 -0.24", "quadrupole_coupling_eQVzz/h_MHz": {"HSE06": 16.8, "DD-PBE0": 16.8, "r²SCAN": 15.8, "PBEsol": 15.8, "PBEsol on the mesh": 15.4}, "η_in_HSE06": 0.55}, {"nucleus": "¹⁷O", "count": 8, "place_Å": "1.36 3.07 2.88", "from_the_nearest_atom_with_the_most_spin_Å": 4.42, "neighbours": "3 Ge at 1.87 to 1.91 Å", "spin_on_each_atom": {"HSE06": 0.005, "DD-PBE0": 0.005, "r²SCAN": 0.006, "PBEsol": 0.007, "PBEsol on the mesh": 0.007}, "spin_in_its_sphere_in_HSE06": {"s": 0.001, "p": 0.004}, "isotropic_a_MHz": {"HSE06": -7.57, "DD-PBE0": -7.5, "r²SCAN": -10.0, "PBEsol": -11.8, "PBEsol on the mesh": -10.3}, "core's_part_of_a_in_HSE06_MHz": 0.47, "axial_b_MHz": {"HSE06": -0.84, "DD-PBE0": -0.85, "r²SCAN": -0.89, "PBEsol": -0.89, "PBEsol on the mesh": -0.96}, "principal_values_in_HSE06_MHz": [-9.26, -6.75, -6.7], "axis_of_b_in_HSE06": "0.13 0.80 0.58", "quadrupole_coupling_eQVzz/h_MHz": {"HSE06": 8.03, "DD-PBE0": 8.02, "r²SCAN": 7.85, "PBEsol": 7.79, "PBEsol on the mesh": 7.79}, "η_in_HSE06": 0.09}], "agreement_between_methods": {"about": "Each is against HSE06. The overlap is 1 − Σ|s − s′|/Σ(|s| + |s′|) over all atoms, and is 1 where their spins are the same. The counts and the mean are over the shells above that have a principal value of 5 MHz or more in HSE06, and the mean is of the changes' sizes, in the principal value whose axis lies nearest to that of HSE06's largest. DD-PBE0 has nearly HSE06's share of exact exchange in this host, so their agreement is little test.", "DD-PBE0": {"overlap_of_the_atoms'_spins": 1.0, "shells_with_the_same_sign_of_a": "8 of 8", "same_strongest_shell": true, "mean_change_in_the_largest_principal_value_percent": 0}, "r²SCAN": {"overlap_of_the_atoms'_spins": 0.93, "shells_with_the_same_sign_of_a": "8 of 8", "same_strongest_shell": true, "mean_change_in_the_largest_principal_value_percent": 21}, "PBEsol": {"overlap_of_the_atoms'_spins": 0.85, "shells_with_the_same_sign_of_a": "8 of 8", "same_strongest_shell": true, "mean_change_in_the_largest_principal_value_percent": 37}}, "host_crystal": {"space_group": "P4_2/mnm", "primitive_cell_Å": ["0.0000 0.0000 2.8701", "4.4116 0.0000 0.0000", "0.0000 4.4116 0.0000"], "supercell_matrix": [[3, 0, 2], [-3, 2, 0], [-3, 0, 2]], "nearest_image_Å": 12.3}, "run_times": ["a rough start in PBEsol or PBEsol+U, an HSE06 relaxation, and the couplings in HSE06 and then in the three other methods, and in PBEsol on a mesh, in VASP (144 atoms): 7,750 s on 16 vCPUs (AMD EPYC)."]}